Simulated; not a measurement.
{"formula": "SrSnVF6", "space_group": "P-31c", "property": "effective masses", "method": {"name": "r²SCAN+U without spin–orbit coupling or phonons, as the bare bands' conductivity masses, averaged over each edge's carriers at 300 K", "program": "The DFT code and BoltzTraP2 26.3.1"}, "notes": ["A carrier's mass is the harmonic mean over directions.", "The distance to the next band is the least at one k-point, among the states within 0.1 eV of the edge.", "A density-of-states mass is that of one band with both spins which would hold as many carriers.", "Spin–orbit coupling on its heavy atoms can change the masses markedly.", "The moments are held in their order, which a real crystal may have lost at 300 K. Another order, even of nearly the same energy, can halve or double a heavy mass.", "Values are capped at 50 mₑ. A heavier mass is only rough, and the interpolation's noise can make it far too light.", "These masses can depend strongly on the U, and with the same U two codes differed by a quarter in one of our tests. Real carriers in such a crystal may hop as small polarons, which are left out.", "Coordinates of k are in the reciprocal axes of the conventional cell.", "The remaining notes are on the crystal's structure and ground state.", "In our tests on five chlorides and bromides, the gap in r²SCAN with a U was up to 1.5 eV too narrow. We have tested no fluoride, whose gap may be several eV too narrow.", "r²SCAN+U can choose the wrong magnetic order, or give one to a crystal that really has none."], "caution": "Some of these results are doubtful; see the notes after them.", "structure": {"cell": {"a": 6.027, "c": 9.13}, "sites": [["Sr", "2c", "1/3", "2/3", 0.25], ["Sn", "2b", 0, 0, 0], ["V", "2d", "2/3", "1/3", 0.25], ["F", "12i", 0.0412, 0.3671, 0.6297]], "relaxed_in": "r²SCAN+U (U = 1 eV on V)", "starting_structure": "a calculated one from the Alexandria database"}, "values": {"electron_mass_mₑ": 1.0, "electron_masses_by_direction_mₑ": {"in the ab plane": 1.5, "along c": 0.63}, "electron_density_of_states_mass_mₑ": 0.8, "effective_density_of_conduction_states_at_300_K_per_cm3": 1.8e+19, "conduction_bottom_at": "Γ", "distance_to_the_next_conduction_band_of_its_spin_eV": 1.31, "distance_to_the_conduction_bottom_of_the_other_spin_eV": 0.03, "hole_mass_mₑ": "over 50", "hole_masses_by_direction_mₑ": {"in the ab plane": "over 50", "along c": "over 50"}, "hole_density_of_states_mass_mₑ": 25, "effective_density_of_valence_states_at_300_K_per_cm3": 3.2e+21, "valence_top_at": "near k = (0.67, −0.33, 0.25)", "distance_to_the_next_valence_band_of_its_spin_eV": 0.0, "distance_to_the_valence_top_of_the_other_spin_eV": 2.33}, "ground_state": {"method": "r²SCAN+U", "program": "dft", "energy_above_hull_meV_per_atom": 162, "magnetic_order": "ferromagnetic", "kind_of_order_is_decided_in_this_method": false}, "notes_on_the_results": {"notes": ["Holes, whose edge lies at a point near k = (0.67, −0.33, 0.25): 97 mₑ in the ab plane and 95 along c, with a harmonic mean of 96. Their density-of-states mass, that of one band with both spins which would hold as many carriers as all their valleys do, is 25.3 mₑ. At the edge's own wavevector, the next band of its spin lies 0.03 eV lower. Among the states within 0.1 eV of the edge, that vertical distance falls to zero. The other spin's edge lies about 2.33 eV lower.", "A check of the slopes at some points suggests that the interpolation makes the holes about 10% too heavy.", "The remaining notes are on the crystal's structure and ground state.", "The magnetic order is undecided, since the lowest states are too close to rank with confidence."], "on_the_method": {"known_error": "We have no test on magnets or on bands as narrow as its holes', whose masses depend strongly on the functional and the U, and whose real carriers often hop as small polarons."}}, "run_times": {"this_property": ["r²SCAN+U single point with band energies, 6 runs (18 atoms, 144 k-points, spin-polarised): from 10 s (bands at 1 k-point) to 44 s (bands at 320 k-points) on 16 vCPUs (AMD EPYC), summing to 2.7 min.", "BoltzTraP2, band interpolation and Boltzmann transport (18 atoms, 8 bands, 201 irreducible k-points): 4 s on 4 vCPUs (AMD EPYC).", "Together these used 44 vCPU-minutes."]}}